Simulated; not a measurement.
{"formula": "ZrVAs", "space_group": "I4/mmm", "property": "plasma frequency and Fermi velocity", "method": {"name": "r²SCAN", "program": "The DFT code and BoltzTraP2 26.3.1", "known_error": "In our tests on 28 metals, its plasma frequencies missed the measured ones by 13% in the median and were mostly too high, most of all in the magnets Fe and FeSn, at 1.7 and 2.6 times the measured."}, "notes": ["BoltzTraP2 interpolated the bands from 322 irreducible k-points. The sums over the Fermi surface are at 300 K, without spin–orbit coupling. The plasma frequency is Drude's, unscreened. All electrons are taken to have one mean free path λ, which isn't calculated. Correlations that make electrons heavier are left out.", "These are the figures of the magnetic order that is given, and can change much with that order."], "caution": "The crystal's structure or ground state is in some doubt; see the notes after the results.", "structure": {"cell": {"a": 3.769, "c": 14.209}, "sites": [["Zr", "4e", 0, 0, 0.1742], ["V", "4c", 0, 0.5, 0], ["As", "4e", 0, 0, 0.3729]], "relaxed_in": "r²SCAN", "starting_structure": "a calculated one, made by putting other elements into a structure from the Materials Project or the Crystallography Open Database and relaxing it with the learned potential PET-OMat"}, "values": {"plasma_frequency_eV": 3.46, "rms_fermi_velocity_1e5_m_per_s": 3.79, "resistivity_times_mean_free_path_1e-16_ohm_m2": 17.1, "lowest_plasma_frequency_eV": 3.04, "highest_plasma_frequency_eV": 3.65, "resistivity_times_mean_free_path_along_best_axis_1e-16_ohm_m2": 15.3, "resistivity_times_mean_free_path_along_worst_axis_1e-16_ohm_m2": 22.3}, "ground_state": {"method": "r²SCAN", "program": "dft", "energy_above_hull_meV_per_atom": 0, "magnetic_order": "antiferromagnetic"}, "notes_on_the_results": {"notes": ["The plasma frequency is 3.65 eV in the ab plane and 3.04 along c, with a root mean square of 3.46. On their own k-mesh, these sums have 0.54 states per eV and atom at the Fermi level.", "The resistivity times λ is 15.3 × 10⁻¹⁶ Ω m² in the ab plane and 22.3 along c, with a harmonic mean of 17.1.", "The remaining notes are on the crystal's structure and ground state.", "Only some starts reach its moments, and DFT often gives such a metal moments that the real one lacks, so this one's may not be real."]}, "run_times": {"this_property": ["r²SCAN single point with band energies, 3 runs (6 atoms, 1,125 k-points, spin-polarised): from 14 s (bands at 147 k-points) to 19 s (bands at 322 k-points) on 16 vCPUs (AMD EPYC), summing to 51 s.", "BoltzTraP2, band interpolation and Boltzmann transport, 2 runs (6 atoms, 10 bands): 5 s (147 irreducible k-points) and 5 s (322 irreducible k-points) on 4 vCPUs (Intel Xeon).", "Together these used 14 vCPU-minutes."]}}